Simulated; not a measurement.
{"formula": "In3AsSe3", "space_group": "Cm", "property": "point defect", "of": {"defect": "Se vacancy", "site_is_one_of": [["Se", "2a", 0.1847, 0, 0.0887], ["Se", "2a", 0.6791, 0, 0.5337], ["Se", "2a", 0.9121, 0, 0.2988]]}, "method": {"name": "r²SCAN+rVV10 supercell at one k-point, searched from several starting structures in PBEsol, corrected for its size, and set against HSE06's band edges", "program": "VASP 6.6.1, with our DFT code for the band edges and the permittivity, and pydefect 0.10.1 for the correction", "known_error": "Seven anion vacancies' levels were 0.6 eV from measured ones on average; formation energies were 0.5 eV off for Schottky and Frenkel pairs, nearly all in halides, and a like calculation of neutral oxygen vacancies was 0.8 eV off."}, "notes": ["Only the nearest neighbours are listed, so longer bonds may be left out."], "caution": "Some of these results are doubtful; see the notes after them.", "structure": {"cell": {"a": 13.842, "b": 4.151, "c": 7.222, "beta": 100.05}, "sites": [["In", "2a", 0, 0, 0], ["In", "2a", 0.2285, 0, 0.7639], ["In", "2a", 0.488, 0, 0.4961], ["As", "2a", 0.4215, 0, 0.8107], ["Se", "2a", 0.1847, 0, 0.0887], ["Se", "2a", 0.6791, 0, 0.5337], ["Se", "2a", 0.9121, 0, 0.2988]], "relaxed_in": "r²SCAN+rVV10", "starting_structure": "a calculated one from the Materials Project"}, "values": {"stable_charges": null, "transition_levels": null, "formation_energy_with_fermi_level_at_valence_band_top_eV": null, "formation_energy_with_fermi_level_in_mid_gap_eV": null}, "ground_state": {"method": "r²SCAN+rVV10", "program": "our DFT code", "energy_above_hull_meV_per_atom": 18, "magnetic_order": "none"}, "notes_on_the_results": {"notes": ["Charges from +4 to 0 were calculated, in a supercell of 56 atoms whose images lie 11.0 Å apart. There, at one mean-value k-point, away from Γ, VASP relaxed 16 defect structures with PBEsol, and then, with r²SCAN+rVV10, the best at each charge that the defect held. A relaxation stops, often at its first step in the second functional, once it is predicted to gain under 4 meV more in the first or 8 meV in the second, and that gain is counted. One that runs out of steps may have up to 50 meV left. The size correction (after Kumagai and Oba) uses a static permittivity of 10.1 to 16.7 by axis, from our DFT code's perturbation theory with r²SCAN. That functional gives this crystal a direct gap of only 0.50 eV, so the permittivity is a rough one, from a coarse k-mesh that avoids the points of high symmetry.", "The band edges are HSE06's, by our DFT code, 0.9 eV apart. Aligned by the mean electrostatic potential, HSE06's valence-band top lies 0.29 eV below r²SCAN+rVV10's, and its conduction-band bottom 0.19 eV above r²SCAN+rVV10's, whose gap is 0.43 eV with the supercell's settings. Unless it is said below, a deep level stays put while those edges move, so its depth changes by that edge's shift.", "The defect's levels aren't settled, since at a charge of +4 and +3 the whole cell rearranged. Started from the same rearrangement, the perfect supercell gains nothing that matters in PBEsol, so the rearrangement is the defect's own, and reaches too far for this cell.", "The study goes on without counting those runs of the defect, so none of the numbers below is settled. That leaves no calculated state at a charge of +4 and +3, though one there may be stable. It may lie far lower, so any formation energy below may be far too high, and any charge beyond those that were calculated is a guess. As the Fermi level rises through the gap, the defect's charge goes from +2 to +1, then 0. (+2/+1) lies 0.02 eV above the valence-band top and 0.89 eV below the conduction-band bottom. (+1/0) lies 0.07 eV above the valence-band top and 0.84 eV below the conduction-band bottom.", "At a charge of +2, one In atom nearby moves 1.3 Å away from the site, and then has 3 Se at 2.53 to 2.81 Å and 1 As at 2.67 Å, while one other In atom moves 0.7 Å towards the site, and two Se have formed a bond of 2.41 Å. At a charge of +1, with one unpaired electron and 85% of the atoms' spin on two Se, one In atom nearby moves 1.3 Å away from the site, and then has 3 Se at 2.51 to 2.77 Å and 1 As at 2.69 Å, while one other In atom moves 0.7 Å towards the site. At a charge of 0, one In atom nearby moves 1.4 Å away from the site, and then has 3 Se at 2.49 to 2.76 Å and 1 As at 2.72 Å, while one other In atom moves 0.8 Å towards the site.", "Formation energy, not settled: 1.18 eV with the Fermi level in mid-gap (1.09 eV at the valence-band top and 1.18 eV at the conduction-band bottom), under the conditions of growth that favour the defect most, with a chemical potential, counted from the element at 0 K, of −0.75 eV for Se, in equilibrium with solid In₂Se₃ (structure by analogy) and solid InSe from the Materials Project. Under the conditions that favour it least, it costs 0.11 eV more. These energies put the crystal 18 meV per atom above its competing phases of other formulas, which is within the functional's error, so it is taken as level with them, which narrows the chemical potentials' range or fixes them.", "At a charge of +4, +3 and +1 at least one starting structure didn't settle, or rearranged the whole cell, and is left out. It didn't settle on every site, so a lower one may have been missed. No run was made at a negative charge, since the search stops where PBEsol shows no level of the defect's own for more electrons, so such a state isn't ruled out. That near the valence-band top, and at so high a charge, (+2/+1) may not lie in the gap at all, given the error of the correction for the cell's size. (+1/0) lies inside r²SCAN+rVV10's own valence band, and is in the gap only if it really stays put while that edge moves to HSE06's.", "These further numbers aren't settled. A state at a charge of +4 isn't counted, since the whole cell rearranged. If it is counted, then by r²SCAN+rVV10's own states, at +4, +2, +1 and 0, (+4/0) lies 0.09 eV above the valence-band top.", "The remaining notes are on the crystal's structure and ground state.", "In r²SCAN+rVV10, a gap as narrow as this crystal's is often half the real one, or less."]}, "run_times": {"this_property": ["Our DFT code, r²SCAN single point, 2 runs (7 atoms): 6 s (48 k-points) and 22 s (200 k-points) on 4 vCPUs (Intel Xeon).", "Our DFT code, r²SCAN single point with band energies, 3 runs (7 atoms): from 18 s (120 k-points, bands at 16 k-points) to 27 s (120 k-points, bands at 194 k-points) on 4 vCPUs, summing to 69 s.", "Our DFT code, HSE06 single point with band energies (7 atoms, 80 k-points, bands at 1 k-point): 2.5 min on 16 vCPUs (AMD EPYC).", "Our DFT code, r²SCAN DFPT permittivity and Born charges with their ground state (7 atoms, 48 k-points): 6.0 min on 4 vCPUs (Intel Xeon Platinum 8488C).", "Our DFT code, r²SCAN DFPT Γ-point phonons with their ground state (7 atoms, 48 k-points): 37 min on 4 vCPUs (Intel Xeon).", "pydefect, finite-size charge corrections, 16 runs: 2 to 3 s each on 4 vCPUs, summing to 34 s.", "Its runs, timed or not, include those on the perfect crystal, and any on an element, but not those behind its hull of competing phases."]}}